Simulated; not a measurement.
{"formula": "Sr2InTaO6", "space_group": "Fm-3m", "property": "Seebeck coefficient against doping and temperature", "of": {"carriers": "holes"}, "method": {"name": "Boltzmann equation at a constant relaxation time, on HSE06's bands with spin–orbit coupling, as our own script fitted them to its levels and r²SCAN's", "program": "The DFT code and BoltzTraP2 26.3.1", "known_error": "In our only tests with gaps over 1 eV in r²SCAN, on three oxides and TiCoSb, whose gaps reach 2.2 eV, it fell short of all 14 measured coefficients, typically by a third."}, "notes": ["BoltzTraP2 interpolated the bands from 78 k-points that symmetry leaves distinct, and misses further points near the edges by about 2 meV.", "Each mass is that of one parabolic band with as many holes and the same conductivity or Seebeck coefficient.", "While one sign of carrier conducts, the coefficient depends on how the relaxation time changes with energy, and not on its length. The second set of values has scattering in proportion to the density of states, which in doped crystals missed measurements by more, nearly always falling short, and sometimes had the wrong sign.", "Doping only moves the Fermi level in the static crystal's bands, which is crude at 10²¹ per cm³. Phonon drag and polarons are left out, and whether the crystal can be so doped or so heated isn't calculated.", "The remaining notes are on the crystal's structure and ground state.", "In a wide-gap oxide of Ti, V, Nb, Ta, Mo or W, the gap in r²SCAN is typically 0 to 15% below the measured edge of absorption, by our tests.", "With spin–orbit coupling a gap in r²SCAN is usually too narrow, so it needn't be nearer the real one than the gap without."], "caution": "Some of these results are doubtful; see the notes after them.", "values": {"net_doping_per_cm3": [1e+18, 1e+19, 1e+20, 1e+21], "seebeck_coefficient_microvolt_per_K": {"300 K": [732, 534, 338, 161], "600 K": [825, 626, 429, 235], "900 K": [865, 666, 468, 271]}, "seebeck_coefficient_with_scattering_by_density_of_states_microvolt_per_K": {"300 K": [658, 460, 269, 114], "600 K": [769, 571, 374, 190], "900 K": [822, 624, 426, 233]}, "conductivity_over_relaxation_time_1e18_per_ohm_m_s": {"300 K": [0.015, 0.15, 1.5, 14], "600 K": [0.014, 0.14, 1.4, 14], "900 K": [0.014, 0.14, 1.4, 13]}, "fermi_level_below_the_valence_band_top_eV": {"300 K": [-0.15, -0.09, -0.02, 0.05], "600 K": [-0.36, -0.24, -0.12, 0.01], "900 K": [-0.59, -0.41, -0.23, -0.04]}, "conductivity_mass_in_electron_masses": {"300 K": [1.9, 1.9, 1.9, 1.9], "600 K": [2.0, 2.0, 2.0, 2.0], "900 K": [2.1, 2.1, 2.1, 2.1]}, "seebeck_mass_in_electron_masses": {"300 K": [6.3, 6.3, 6.4, 6.8], "600 K": [6.5, 6.5, 6.5, 6.5], "900 K": [5.9, 5.9, 5.9, 5.8]}, "highest_power_factor_over_relaxation_time_1e10_W_per_m_K2_s": {"300 K": 38, "600 K": 79, "900 K": 99}, "doping_at_that_power_factor_per_cm3": {"300 K": 1e+21, "600 K": 1e+21, "900 K": 1e+21}, "seebeck_coefficient_at_that_power_factor_microvolt_per_K": {"300 K": 161, "600 K": 235, "900 K": 271}, "gap_of_these_bands_eV": 5.89}, "structure": {"cell": {"a": 8.174}, "sites": [["Sr", "8c", 0.25, 0.25, 0.25], ["In", "4a", 0, 0, 0], ["Ta", "4b", 0.5, 0.5, 0.5], ["O", "24e", 0.2589, 0, 0]], "relaxed_in": "r²SCAN", "starting_structure": "a calculated one from the Materials Project"}, "ground_state": {"method": "r²SCAN", "program": "dft", "energy_above_hull_meV_per_atom": 38, "magnetic_order": "none"}, "notes_on_the_results": {"notes": ["The bands are r²SCAN's, corrected by a fit to HSE06's own levels at 72 k-points. Near the edges the fit misses a point that is left out of it by about 18 meV, on average.", "The bands have a gap of 5.89 eV, against a gap of 4.79 eV in r²SCAN with spin–orbit coupling.", "Within 0.3 eV of their top, the valence bands have maxima at Γ (one valley, shared by 2 bands), at Γ (one valley, 0.02 eV lower), at L (4 valleys, 0.10 eV lower), at a point near k = (0.39, 0.39, 0.01) (12 valleys, 0.24 eV lower) and further off at other points. Here k is in the reciprocal axes of the conventional cell. Near the conduction band's bottom the fit misses one of HSE06's own levels by 94 meV. Valleys with a barrier of under 15 meV between them count as one.", "The highest power factor is sought among the dopings of 10¹⁷ to 10²¹ per cm³ that give the coefficient the carriers' own sign, and leave the Fermi level within 0.5 eV of the gap. At 300, 600 and 900 K it is still rising at one of those limits.", "The remaining notes are on the crystal's structure and ground state.", "The crystal lies 38 meV per atom above another structure of this formula, a measured one (COD 1544359) in space group P2_1/c."]}, "run_times": {"this_property": ["r²SCAN+SOC single point with band energies, 4 runs (10 atoms, 4×4×4 k-mesh): from 10 s (bands at 2 k-points) to 18 s (bands at 20 k-points) on 4 vCPUs (AMD EPYC), summing to 50 s.", "r²SCAN+SOC single point with band energies (10 atoms, 4×4×4 k-mesh, bands at 78 k-points): 15 s on 16 vCPUs (AMD EPYC).", "Gaussian-process model of a hybrid's correction to the bands, 4 runs: 1 to 2 s each on 4 vCPUs (Intel Xeon), summing to 6 s.", "HSE06+SOC single point with band energies, 3 runs (10 atoms, 3×3×3 k-mesh, light settings): from 34 s (bands at 20 k-points) to 45 s (bands at 28 k-points) on 16 vCPUs (AMD EPYC), summing to 2.0 min.", "BoltzTraP2, band interpolation and Boltzmann transport (10 atoms, 15 bands, 78 irreducible k-points): 7 s on 4 vCPUs (Intel Xeon).", "BoltzTraP2, band interpolation and search for valleys (10 atoms, 15 bands, 78 irreducible k-points): 3 s on 4 vCPUs (Intel Xeon).", "Together these used 41 vCPU-minutes."]}}